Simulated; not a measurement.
{"formula": "Zr2O(AsO4)2", "space_group": "C2/m", "property": "Seebeck coefficient against doping and temperature", "of": {"carriers": "holes"}, "method": {"name": "Boltzmann equation at a constant relaxation time, on HSE06's bands with spin–orbit coupling, as our own script fitted them to its levels and r²SCAN's", "program": "The DFT code and BoltzTraP2 26.3.1", "known_error": "In our only tests with gaps over 1 eV in r²SCAN, on three oxides and TiCoSb, whose gaps reach 2.2 eV, it fell short of all 14 measured coefficients, typically by a third."}, "notes": ["BoltzTraP2 interpolated the bands from 193 k-points that symmetry leaves distinct, and misses further points near the edges by about 2 meV.", "Each mass is that of one parabolic band with as many holes and the same conductivity or Seebeck coefficient.", "The values without an axis are for grains of all orientations side by side. In so low a symmetry the axes are the conductivity's principal ones, which are found anew at each doping and temperature.", "While one sign of carrier conducts, the coefficient depends on how the relaxation time changes with energy, and not on its length. The second set of values has scattering in proportion to the density of states, which in doped crystals missed measurements by more, nearly always falling short, and sometimes had the wrong sign.", "Doping only moves the Fermi level in the static crystal's bands, which is crude at 10²¹ per cm³. Phonon drag and polarons are left out, and whether the crystal can be so doped or so heated isn't calculated.", "The remaining notes are on the crystal's structure and ground state.", "The gap in r²SCAN is typically 20 to 30% too narrow, by our tests."], "caution": "Some of these results are doubtful; see the notes after them.", "structure": {"cell": {"a": 14.041, "b": 6.864, "c": 10.437, "beta": 132.33}, "sites": [["Zr", "4i", 0.0447, 0, 0.3599], ["Zr", "4i", 0.1502, 0, 0.0946], ["As", "4i", 0.25, 0, 0.8375], ["As", "4i", 0.373, 0, 0.5437], ["O", "4i", 0.042, 0, 0.1564], ["O", "4i", 0.1115, 0, 0.6247], ["O", "4i", 0.168, 0, 0.9055], ["O", "4i", 0.2446, 0, 0.5265], ["O", "4i", 0.3221, 0, 0.3444], ["O", "8j", 0.0377, 0.3003, 0.3509], ["O", "8j", 0.1608, 0.3019, 0.0969]], "relaxed_in": "r²SCAN", "starting_structure": "a guess, made by putting other elements into another crystal's structure, and relaxing or resizing it with learned potentials"}, "values": {"net_doping_per_cm3": [1e+18, 1e+19, 1e+20, 1e+21], "seebeck_coefficient_microvolt_per_K": {"300 K": [702, 504, 306, 117], "600 K": [775, 576, 378, 186], "900 K": [812, 614, 416, 219]}, "seebeck_coefficient_with_scattering_by_density_of_states_microvolt_per_K": {"300 K": [677, 479, 282, 93], "600 K": [739, 540, 342, 146], "900 K": [775, 577, 379, 181]}, "seebeck_coefficient_by_axis_microvolt_per_K": {"best conducting": {"300 K": [710, 512, 314, 126], "600 K": [780, 581, 383, 188], "900 K": [812, 613, 415, 217]}, "second": {"300 K": [691, 493, 294, 97], "600 K": [762, 564, 366, 176], "900 K": [814, 616, 418, 226]}, "third": {"300 K": [663, 464, 266, 76], "600 K": [749, 551, 354, 172], "900 K": [817, 619, 422, 234]}}, "conductivity_over_relaxation_time_1e18_per_ohm_m_s": {"300 K": [0.0069, 0.069, 0.68, 6.1], "600 K": [0.0056, 0.056, 0.55, 5.1], "900 K": [0.0044, 0.044, 0.44, 4.1]}, "conductivity_over_relaxation_time_by_axis_1e18_per_ohm_m_s": {"best conducting": {"300 K": [0.015, 0.15, 1.5, 14], "600 K": [0.013, 0.13, 1.3, 12], "900 K": [0.01, 0.1, 1.0, 9.6]}, "second": {"300 K": [0.0037, 0.037, 0.37, 3.0], "600 K": [0.0027, 0.027, 0.26, 2.3], "900 K": [0.0021, 0.021, 0.2, 1.9]}, "third": {"300 K": [0.002, 0.02, 0.19, 1.3], "600 K": [0.0012, 0.012, 0.12, 0.98], "900 K": [0.00091, 0.0091, 0.09, 0.82]}}, "fermi_level_below_the_valence_band_top_eV": {"300 K": [-0.16, -0.1, -0.03, 0.05], "600 K": [-0.36, -0.24, -0.12, 0.01], "900 K": [-0.59, -0.41, -0.23, -0.04]}, "conductivity_mass_in_electron_masses": {"300 K": [4.1, 4.1, 4.1, 4.6], "600 K": [5.1, 5.1, 5.1, 5.5], "900 K": [6.4, 6.4, 6.4, 6.9]}, "seebeck_mass_in_electron_masses": {"300 K": [5.0, 5.0, 5.0, 4.4], "600 K": [4.4, 4.4, 4.4, 4.2], "900 K": [3.9, 3.9, 3.9, 3.8]}, "highest_power_factor_over_relaxation_time_1e10_W_per_m_K2_s": {"300 K": 9.5, "600 K": 18, "900 K": 20}, "doping_at_that_power_factor_per_cm3": {"300 K": 5e+20, "600 K": 1e+21, "900 K": 1e+21}, "seebeck_coefficient_at_that_power_factor_microvolt_per_K": {"300 K": 174, "600 K": 186, "900 K": 219}, "gap_of_these_bands_eV": 6.35}, "ground_state": {"method": "r²SCAN", "program": "dft", "energy_above_hull_meV_per_atom": 0, "magnetic_order": "none"}, "notes_on_the_results": {"notes": ["The bands are r²SCAN's, corrected by a fit to HSE06's own levels at 37 k-points. Near the edges the fit misses a point that is left out of it by about 6 meV, on average.", "The bands have a gap of 6.35 eV, against a gap of 5.14 eV in r²SCAN with spin–orbit coupling.", "Within 0.3 eV of their top, the valence bands have maxima at the zone-boundary point k = (1, 0, −1) (one valley), at a point near k = (0.03, 0, −0.17) (one valley, 0.11 eV lower), at a point near k = (0.44, 0, −0.04) (2 valleys, 0.15 eV lower) and at the zone-boundary point k = (1, 0, −0.5) (one valley, 0.23 eV lower). Here k is in the reciprocal axes of the conventional cell. Valleys with a barrier of under 15 meV between them count as one.", "The highest power factor is sought among the dopings of 10¹⁷ to 10²¹ per cm³ that give the coefficient the carriers' own sign, and leave the Fermi level within 0.5 eV of the gap. At 600 and 900 K it is still rising at one of those limits.", "The remaining notes are on the crystal's structure and ground state.", "Learned potentials relaxed some other structures of this formula and put them higher, and DFT didn't calculate them, so one may still be lower."]}, "run_times": {"this_property": ["r²SCAN+SOC single point with band energies, 7 runs (26 atoms, 36 k-points): from 18 s (bands at 5 k-points) to 1.9 min (bands at 64 k-points) on 16 vCPUs (Intel Xeon), summing to 6.3 min.", "Gaussian-process model of a hybrid's correction to the bands, 3 runs: 2 s each on 4 vCPUs (AMD EPYC), summing to 6 s.", "HSE06+SOC single point with band energies, 5 runs (26 atoms, 16 k-points, bands at 6 k-points, light settings): 2.4 to 3.1 min each on 32 vCPUs (Intel Xeon), summing to 14 min.", "BoltzTraP2, band interpolation and Boltzmann transport (26 atoms, 30 bands, 193 irreducible k-points): 7 s on 4 vCPUs (AMD EPYC).", "BoltzTraP2, band interpolation and search for valleys (26 atoms, 30 bands, 193 irreducible k-points): 3 s on 4 vCPUs (AMD EPYC).", "Together these used 9.0 vCPU-hours."]}}